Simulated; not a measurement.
{"formula": "Cs2AuICl6", "space_group": "I4/mmm", "property": "Mössbauer parameters", "of": {"nucleus": "197Au"}, "method": {"name": "r²SCAN+rVV10", "program": "dft", "known_error": "Those of linear gold(I) were 11 to 38% too small, and those of square-planar gold(III) up to 1.9 mm/s off, most of all where the measured one is near zero."}, "notes": ["Spin–orbit coupling is left out, which can move the gradients at and beside Au and I. In our tests it moved some heavy elements' by next to nothing, and Bi's in Bi₂Se₃ by over half.", "The remaining notes are on the crystal's structure and ground state.", "The ground state's two gaps alone don't show whether spin–orbit coupling has inverted the bands.", "With spin–orbit coupling a gap in r²SCAN+rVV10 is usually too narrow, unless the bands are inverted, so it needn't be nearer the real one than the gap without."], "caution": "The crystal's structure or ground state is in some doubt; see the notes after the results.", "structure": {"cell": {"a": 7.567, "c": 11.327}, "sites": [["Cs", "4d", 0, 0.5, 0.25], ["Au", "2a", 0, 0, 0], ["I", "2b", 0, 0, 0.5], ["Cl", "4e", 0, 0, 0.2052], ["Cl", "8h", 0.2578, 0.2578, 0]], "relaxed_in": "r²SCAN+rVV10", "starting_structure": "a calculated one from the Alexandria database"}, "values": {"sites": {"Au": {"isomer_shift_mm_per_s": null, "quadrupole_splitting_mm_per_s": -3.1, "Vzz_1e21_V_per_m2": -29.3, "asymmetry": 0, "Vzz_axis": "along c (towards a neighbouring Cl)"}}}, "ground_state": {"method": "r²SCAN+rVV10", "program": "dft", "energy_above_hull_meV_per_atom": 72, "magnetic_order": "none"}, "notes_on_the_results": {"notes": ["The parameters are for atoms at rest. Velocities are for the γ ray of 77.3 keV. The splitting has the sign of eQVzz, for the ground level's tabulated quadrupole moment Q of +547 mb (Stone, IAEA, INDC(NDS)-0833, 2021).", "At Au the isomer shift comes out as −0.87 mm/s.", "By Löwdin's projections in the DFT code, Au's d orbitals hold 9.54 electrons, and dxy + dx²−y² − (dxz + dyz)/2 − dz² is +0.22, with z along the axis of Vzz. These counts move charge from anions to cations, so they compare only between sites with like neighbours, and to about 0.03 electron. A positive imbalance makes Vzz more positive, but uneven p orbitals, which aren't counted, often outweigh it.", "The isomer shift is against a source in Pt, from the density at the nucleus by a straight line that is fitted to the measured shifts of 12 sites. It misses those by nearly a fifth of their range, so the shift isn't given as a value.", "The remaining notes are on the crystal's structure and ground state.", "In r²SCAN+rVV10, a gap as narrow as this crystal's is often half the real one, or less."]}, "run_times": {"this_property": ["r²SCAN+rVV10 single point with electric field gradients (10 atoms, 5×5×5 k-mesh): 25 s on 4 vCPUs (Intel Xeon).", "r²SCAN+rVV10 single point (10 atoms, 5×5×5 k-mesh): 30 s on 4 vCPUs (Intel Xeon).", "Together these used 3.7 vCPU-minutes."]}}